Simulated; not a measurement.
{"formula": "Y2Fe2Ga2C", "space_group": "C2/m", "property": "relaxed structure and formation energy", "method": {"name": "r²SCAN", "program": "dft", "known_error": "On magnetic metals in our tests, it missed measured formation enthalpies by 0.08 eV per atom and volumes by 2% on average. Its competing phases and elements may have used any of our builds. Put on one zero, their energies agreed within 0.13 meV per atom in nine of ten, but about one magnetic run in fifty ended in another state."}, "notes": ["A learned potential took the relaxation's first steps, and DFT finished it. No distortion of lower symmetry was looked for, except any that an order of spins or orbitals brings, so the crystal may be unstable against one.", "The hull is built from a list of measured and predicted phases of these elements, in the same method. Most of those were relaxed by a learned potential and then loosely by DFT, which in a few left the potential's cell as it was.", "In our tests the cohesive energies of 22 transition metals missed by 0.4 eV per atom on average, and a compound carries its elements' errors in proportion.", "The states at the Fermi level are averaged over about 0.1 eV.", "Our list of phases has no other structure of this formula, so none was compared.", "r²SCAN puts the magnetic metals Cr, Fe and Co too low in energy beside many of their compounds, so one that has been made can seem unstable, most of all where that element is among its competing phases. In our tests, the formation energies of CoSb, Co₂P, Zr₂Co, HfCo₂, FeGe, FeSi and Cr₃Si lay about 0.1 to 0.2 eV per atom above measured ones, but those of Pt's alloys with Cr or Fe (CrPt₃, FePt, FePt₃ and Fe₃Pt) lay about as far below.", "r²SCAN can give a metal moments that are too large, or that the real one lacks, and can choose the wrong order."], "structure": {"cell": {"a": 10.877, "b": 3.708, "c": 7.227, "beta": 126.04}, "sites": [["Y", "4i", 0.4369, 0, 0.7208], ["Fe", "4i", 0.1953, 0, 0.0696], ["Ga", "4i", 0.145, 0, 0.6748], ["C", "2a", 0, 0, 0]], "relaxed_in": "r²SCAN", "before_relaxation": {"source": "a calculated one, made by putting other elements into a structure from the Materials Project or the Crystallography Open Database and relaxing it with the learned potential PET-OMat", "space_group": "C2/m", "cell": {"a": 10.815, "b": 3.974, "c": 6.972, "beta": 129.17}, "sites": [["Y", "4i", 0.4434, 0, 0.7148], ["Fe", "4i", 0.1934, 0, 0.0894], ["Ga", "4i", 0.1606, 0, 0.7118], ["C", "2a", 0, 0, 0]]}}, "values": {"formation_energy_eV_per_atom": -0.457, "energy_above_hull_meV_per_atom": 21, "cohesive_energy_eV_per_atom": 4.87, "band_gap_eV": 0.0, "states_at_fermi_level_per_eV_per_atom": 0.56, "unenhanced_sommerfeld_coefficient_mJ_per_K2_per_mol_of_atoms": 1.32, "density_g_per_cm3": 6.21, "volume_Å3_per_atom": 16.84, "magnetic_order": "antiferromagnetic", "kind_of_order_is_decided_in_this_method": true, "net_moment_μB_per_formula_unit": 0.0, "dimensions_of_bonding": 3, "is_polar": false, "nearest_neighbours_Å": {"Fe–C": 1.87, "Fe–Ga": 2.47, "Y–C": 2.52}, "neighbours": {"Y": "2 C at 2.52 Å (95° apart), 5 Ga (1 at 2.99, 2 at 3.07 and 2 at 3.09 Å), 5 Fe (2 at 3.06, 2 at 3.22 and 1 at 3.34 Å) and 1 Y at 3.41 Å", "Fe": "1 C at 1.87 Å, 3 Ga (2 at 2.47 and 1 at 2.57 Å), 2 Fe at 2.70 Å and 4 Y (2 at 3.06 and 2 at 3.22 Å)", "Ga": "3 Fe (2 at 2.47 and 1 at 2.57 Å), 1 Ga at 2.64 Å and 5 Y (1 at 2.99, 2 at 3.07 and 2 at 3.09 Å)", "C": "2 Fe at 1.87 Å (180° apart) and 4 Y at 2.52 Å [CFe₂Y₄ octahedron, angles 85 to 95°]"}, "lowest_mixture_of_other_formulas": [{"formula": "Fe", "share_of_atoms": 0.286}, {"formula": "YGa", "space_group": "Cmcm", "share_of_atoms": 0.245, "formation_energy_eV_per_atom": -0.764, "structure_is_from": "the Materials Project"}, {"formula": "YGa2", "space_group": "P6/mmm", "share_of_atoms": 0.245, "formation_energy_eV_per_atom": -0.773, "structure_is_from": "the Materials Project"}, {"formula": "Y4C7", "space_group": "P2_1/c", "share_of_atoms": 0.225, "formation_energy_eV_per_atom": -0.451, "structure_is_from": "the Materials Project"}], "energy_above_that_mixture_meV_per_atom": 21}, "notes_on_the_results": {"notes": ["The formation energy is relative to hcp Y (ferromagnetic in r²SCAN, unlike the real metal; the moments lower that metal by about 40 meV per Y atom), ferromagnetic bcc Fe, α-Ga and graphite.", "The relaxed crystal is itself among the listed phases, one from Alexandria."]}, "run_times": {"relaxation_and_ground_state": ["r²SCAN single point, 4 runs (7 atoms): from 15 s (432 k-points, light settings) to 25 s (360 k-points, spin-polarised, light settings) on 4 vCPUs (AMD EPYC), summing to 80 s.", "r²SCAN single point, 29 runs (spin-polarised): from 8 s (7 atoms, 400 k-points, light settings) to 23 s (14 atoms, 240 k-points, light settings) on 16 vCPUs (AMD EPYC), summing to 6.8 min.", "r²SCAN relaxation, 7 runs (spin-polarised): from 17 s (7 atoms, 300 k-points, 4 steps) to 35 s (14 atoms, 168 k-points, 7 steps) on 16 vCPUs (AMD EPYC), summing to 2.8 min.", "r²SCAN single point with band energies (14 atoms, 360 k-points, bands at 265 k-points, spin-polarised): 38 s on 16 vCPUs (AMD EPYC).", "Together these used 2.8 vCPU-hours."]}}